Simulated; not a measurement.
{"film": "amorphous InGaZnO₄ of low density (4.75 g/cm³)", "defect": "one H in an oxygen vacancy", "method": "Plane-wave PAW DFT in VASP 6.6.1, with the potentials In_d, Ga_d_GW, Zn, O and H, at 450 eV, in a periodic amorphous cell of about 72 metal atoms, made self-consistent at the one k-point (¼, ¼, ¼). Each run begins with a rough one in PBEsol, which in a charged cell gives a BRMIX warning, as it starts from neutral atoms. Every run is a single point at a structure that r²SCAN relaxed in our DFT code, in a cell that a learned potential had quenched. A defect's structure is a minimum from a search about one site. It needn't be the lowest there, nor its charge the stable one. The cell has one defect for about 100 O, and a uniform background cancels any charge. Its O are matched to the perfect film's by the least movement, which also names any vacant site, and a distance from the defect is from the nearest of that site and its H. r²SCAN and LAK are meta-GGAs, and HSE06 is a screened hybrid. A hyperfine coupling, as ESR or ENDOR sees it, is between the cell's one unpaired electron and a nucleus, with the atoms at rest, scalar relativity and no spin–orbit coupling. It has an isotropic (Fermi contact) part and a dipolar one, and its principal values include both. The core's polarisation is included for O, and left out for the metals. The nuclear g-factors are 5.586 for ¹H, −0.758 for ¹⁷O, 1.231 for ¹¹⁵In, 1.344 for ⁶⁹Ga and 0.350 for ⁶⁷Zn, from PySCF's table. An atom's spin is that within its own sphere, so the atoms' spins add up to less than one, and H's small sphere holds only about 37% of a neutral H atom's. The spread is the share of the atoms over which the spin lies, by the participation ratio of their spins' sizes. The pattern's standard deviation is that in field of all the ESR lines together, resolved splittings included, from the couplings of all the cell's In, Ga and H, taken as those isotopes, over all directions, at a g of 2 and in a much greater field. It isn't one line's width, and where one nucleus gives most of it, ESR may see separate lines. In, Ga and Zn count as bonded to O within 2.65, 2.35 and 2.5 Å, and to H within 2.45, 2.2 and 2.25, and H to O within 1.3.", "film's_making": "The film is modelled by 8 cubic, periodic and stoichiometric cells of 168 atoms, with no surface and no hydrogen of their own. A learned potential cooled each from a melt, at 10 K/ps from 1,900 to 700 K, in a swollen box that it then released, which left it less dense, with wider voids. r²SCAN relaxed the cells to zero pressure, though a cube keeps a shear stress of about 1 GPa, and aged them: it put a vacancy (neutral, and +2) or a proton at each O, or a hydride beside each metal atom, relaxed, undid that and relaxed again, and kept any form that was over 0.04 eV lower with no O–O or metal–metal bond. A wider search can still find lower ones. A sputtered or ALD film isn't made so, and its structure may differ.", "known_errors": "Such a form is almost never the stable one, and many sites have none. Of about 2,100, 99% lay over the mean of the two neighbouring charges in HSE06, and a neutral H atom by 1.7 to 3.2 eV. In eight small radicals in r²SCAN, each element's largest principal values were on average within 3% of those of PySCF with all electrons. In another, whose spin lies in a p orbital of O, r²SCAN's isotropic part there was 50% too large, and HSE06's 4%. At a Zn with spin in its d shell, the core's term that is left out can exceed the isotropic coupling. In six defects' cells in r²SCAN, four k-points moved the largest isotropic coupling by at most 3%, though in three the gap closed, so a larger cell, which wasn't tried, might not hold the electron so. LAK's and HSE06's values are at r²SCAN's structure, and would differ at their own. No second code has repeated a film.", "lab_check": "Against the largest principal values at ten nuclei, of interstitial Zn in ZnSe, H in CaF₂, muonium in MgO and the radicals ZnH, GaO and InO, HSE06's median miss was 5%, with eight within 30%, which passes our bars of 15% and three quarters. r²SCAN's was 5%, and LAK's 6%. But the only Ga and In among them, in GaO and InO, were 46 and 68% too small in HSE06, 30 and 44% in r²SCAN, and 10 and 12% in LAK. We found no measured coupling of a vacancy, or in a film.", "series": "Hyperfine couplings: single H atoms in oxygen vacancies in amorphous InGaZnO₄ of low density (4.75 g/cm³)", "cell": {"name": "cell 6, site 102", "atoms_with_no_defect": "In24 Ga24 Zn24 O96", "side_Å": 13.84, "film's_density_g/cm³": 4.75}, "charge": "0", "hydrogen_is": "H on metal", "metals_about_the_vacant_site_in_the_perfect_film": "In2GaZn", "atoms_within_4_Å_of_the_defect_or_described_below,_by_their_numbers_in_this_cell,_xyz_in_Å": "the vacant site: -0.56 -0.58 -0.08; H 167: 0.00 0.00 0.00; Ga 34: 1.29 0.37 -0.86; Zn 54: -1.27 0.54 1.47; O 75: -1.96 1.47 -0.24; In 15: -2.42 -2.01 -1.23; O 72: -0.05 -0.69 2.60; O 120: 2.77 0.27 0.27; O 130: 1.78 -0.99 -2.03; O 141: -2.03 -2.97 0.57; In 1: -0.30 -2.76 1.82; O 110: 1.56 -2.28 1.06; O 139: 1.33 1.97 -1.75; In 11: 2.05 -0.50 2.17; O 77: -0.97 -2.33 -2.72; Ga 40: -2.23 1.35 -2.04; O 154: -2.91 -0.36 -2.38; O 122: -1.29 2.44 2.23; O 107: -2.85 0.16 2.59; Zn 65: 2.60 -2.43 -0.51; O 153: 2.14 1.65 2.48; O 78: -4.24 -1.38 0.04; In 4: -1.49 3.46 0.32; Zn 63: 0.63 2.88 2.49; O 73: -1.05 1.24 -3.51; Zn 48: -3.90 -3.26 0.81", "electrons": "one more than O²⁻, OH⁻, H⁻ and H₂ need", "spin's_spread": {"r²SCAN": 0.021, "LAK": 0.023, "HSE06": 0.019}, "atom_with_the_most_spin_in_its_sphere": {"r²SCAN": "In 1", "LAK": "In 1", "HSE06": "In 1"}, "nuclei,_which_are_any_H_and_the_atoms_with_the_most_spin_or_contact_density": [{"nucleus": "¹H of atom 167", "neighbours_(and_how_many_O_each_metal_has)": "Ga at 1.59 Å (3 O), Zn at 2.02 Å (4 O); nearest O at 2.46 and 2.69 Å", "spin_in_s,_p_and_d": {"r²SCAN": "0.003 0.000 0.000", "LAK": "0.002 0.000 0.000", "HSE06": "0.002 0.000 0.000"}, "isotropic_coupling_MHz": {"r²SCAN": 10.1, "LAK": 9.3, "HSE06": 8.0}, "principal_values_MHz": {"r²SCAN": [9.1, 9.4, 11.8], "LAK": [8.3, 8.6, 10.9], "HSE06": [7.1, 7.3, 9.8]}}, {"nucleus": "¹¹⁵In of atom 1", "neighbours": "O at 2.07, 2.15 and 2.23 Å; nearest metal Zn at 3.19 Å", "from_the_defect_Å": 2.91, "in_the_perfect_film": "O at 2.07, 2.10, 2.12, 2.23 and 2.45 Å; nearest metal Zn at 3.00 Å", "moved_from_there_Å": 0.6, "spin_in_s,_p_and_d": {"r²SCAN": "0.218 0.089 -0.001", "LAK": "0.224 0.084 -0.006", "HSE06": "0.252 0.084 0.004"}, "isotropic_coupling_MHz": {"r²SCAN": 6962, "LAK": 7085, "HSE06": 7246}, "principal_values_MHz": {"r²SCAN": [6872, 6876, 7139], "LAK": [6993, 6996, 7264], "HSE06": [7153, 7157, 7428]}}, {"nucleus": "¹⁷O of atom 110", "neighbours_(and_how_many_O_each_metal_has)": "Zn at 1.89 Å (4 O), In at 2.07 Å (3 O), In at 2.15 Å (5 O)", "from_the_defect_Å": 2.95, "in_the_perfect_film": "Zn at 1.89 Å (4 O), In at 2.07 Å (5 O), In at 2.23 Å (5 O)", "moved_from_there_Å": 0.3, "spin_in_s,_p_and_d": {"r²SCAN": "0.007 0.076 0.000", "LAK": "0.008 0.080 0.000", "HSE06": "0.008 0.075 0.000"}, "isotropic_coupling_MHz": {"r²SCAN": -65.0, "LAK": -68.7, "HSE06": -67.0}, "principal_values_MHz": {"r²SCAN": [-49.2, -50.0, -95.8], "LAK": [-53.9, -54.5, -97.7], "HSE06": [-51.5, -51.9, -97.6]}}, {"nucleus": "¹⁷O of atom 141", "neighbours_(and_how_many_O_each_metal_has)": "Zn at 1.91 Å (3 O), In at 2.07 Å (5 O), In at 2.15 Å (3 O)", "from_the_defect_Å": 2.88, "in_the_perfect_film": "Zn at 1.90 Å (3 O), In at 2.10 Å (5 O), In at 2.10 Å (6 O)", "moved_from_there_Å": 0.15, "spin_in_s,_p_and_d": {"r²SCAN": "0.014 0.044 0.000", "LAK": "0.014 0.051 0.000", "HSE06": "0.015 0.043 0.000"}, "isotropic_coupling_MHz": {"r²SCAN": -133, "LAK": -134, "HSE06": -137}, "principal_values_MHz": {"r²SCAN": [-124, -124, -151], "LAK": [-125, -126, -151], "HSE06": [-127, -127, -155]}}, {"nucleus": "¹¹⁵In of atom 15", "neighbours": "O at 2.07, 2.07, 2.10, 2.13 and 2.30 Å; nearest metal Zn at 2.82 Å", "from_the_defect_Å": 2.6, "in_the_perfect_film": "O at 2.10, 2.11, 2.13, 2.26, 2.28 and 2.31 Å; nearest metal Zn at 2.86 Å", "moved_from_there_Å": 0.33, "spin_in_s,_p_and_d": {"r²SCAN": "0.011 0.006 0.000", "LAK": "0.011 0.007 0.000", "HSE06": "0.011 0.006 0.000"}, "isotropic_coupling_MHz": {"r²SCAN": 346, "LAK": 305, "HSE06": 307}, "principal_values_MHz": {"r²SCAN": [339, 340, 359], "LAK": [298, 298, 318], "HSE06": [300, 301, 320]}}, {"nucleus": "⁶⁷Zn of atom 48", "neighbours": "O at 1.81, 1.91 and 2.06 Å; nearest metal In at 2.82 Å", "from_the_defect_Å": 4.38, "in_the_perfect_film": "O at 1.83, 1.90 and 2.06 Å; nearest metal In at 2.86 Å", "moved_from_there_Å": 0.19, "spin_in_s,_p_and_d": {"r²SCAN": "0.003 0.002 0.000", "LAK": "0.003 0.002 0.000", "HSE06": "0.003 0.002 0.000"}, "isotropic_coupling_MHz": {"r²SCAN": 14.3, "LAK": 12.4, "HSE06": 13.0}, "principal_values_MHz": {"r²SCAN": [13.7, 14.1, 15.1], "LAK": [11.8, 12.2, 13.3], "HSE06": [12.4, 12.7, 13.9]}}, {"nucleus": "¹¹⁵In of atom 11", "neighbours": "O at 2.05, 2.15, 2.15, 2.17 and 2.18 Å; nearest metal Ga at 3.07 Å", "from_the_defect_Å": 3.03, "in_the_perfect_film": "O at 2.04, 2.06, 2.13, 2.21 and 2.23 Å; nearest metal Ga at 3.13 Å", "moved_from_there_Å": 0.16, "spin_in_s,_p_and_d": {"r²SCAN": "0.002 -0.001 0.000", "LAK": "0.002 -0.001 0.000", "HSE06": "0.002 -0.001 0.000"}, "isotropic_coupling_MHz": {"r²SCAN": 60.9, "LAK": 48.5, "HSE06": 61.6}, "principal_values_MHz": {"r²SCAN": [60.1, 60.2, 62.3], "LAK": [47.7, 48.0, 49.9], "HSE06": [60.7, 60.9, 63.3]}}], "ESR_pattern's_standard_deviation_mT": {"whole": {"r²SCAN": 715.4, "LAK": 727.8, "HSE06": 744.3}, "without_the_nucleus_that_adds_most": {"r²SCAN": 36.2, "LAK": 31.8, "HSE06": 32.2}}, "run_times": ["r²SCAN single point with spin, and hyperfine couplings, in VASP (168 atoms): 1,435 s on 16 vCPUs (Intel Xeon).", "LAK single point with spin, and hyperfine couplings, in VASP (168 atoms): 1,916 s on 16 vCPUs (Intel Xeon).", "HSE06 single point with spin, and hyperfine couplings, in VASP (168 atoms): 3,717 s on 32 vCPUs (Intel Xeon)."]}